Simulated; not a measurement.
{"film": "amorphous In–Ga oxide (In:Ga = 1:1)", "defect": "an oxygen vacancy", "method": "Plane-wave PAW DFT in VASP 6.6.1, with the potentials In_d, Ga_d_GW, Zn, O and H, at 450 eV, in a periodic amorphous cell of about 72 metal atoms, made self-consistent at the one k-point (¼, ¼, ¼). Each run begins with a rough one in PBEsol, which in a charged cell gives a BRMIX warning, as it starts from neutral atoms. Every run is a single point at a structure that r²SCAN relaxed in our DFT code, in a cell that a learned potential had quenched. A defect's structure is a minimum from a search about one site. It needn't be the lowest there, nor its charge the stable one. The cell has one defect for about 100 O, and a uniform background cancels any charge. Its O are matched to the perfect film's by the least movement, which also names any vacant site, and a distance from the defect is from the nearest of that site and its H. r²SCAN and LAK are meta-GGAs, and HSE06 is a screened hybrid. A quadrupole coupling, as NMR sees it, is C_Q = eQV_zz/h, where V_zz is the largest principal value in size of the electric field gradient at the nucleus, with the atoms at rest and no spin. η is that tensor's asymmetry, from 0 to 1, and near 1 the sign of C_Q means little. Q is 2.85783 for ²H, −25.58 for ¹⁷O, 772 for ¹¹⁵In, 107 for ⁷¹Ga and 122 for ⁶⁷Zn, in mb (Pyykkö, Mol. Phys. 116, 1328, 2018), the last good to 8%. The cores are frozen, so their polarisation is left out. The atoms described are any H, any hydroxyl's O, the nearest metal to any H on metal and, where electrons are trapped, the nearby metal or pair of metals whose spheres gain most s electrons in r²SCAN. Beside an H, those must also match the metals that hold the electrons in our DFT code. If that leaves no O or no metal, the most changed one is added, which is that within 4 Å whose 1s level the defect moves most, up or down. In, Ga and Zn count as bonded to O within 2.65, 2.35 and 2.5 Å, and to H within 2.45, 2.2 and 2.25, and H to O within 1.3.", "film's_making": "The film is modelled by 8 cubic, periodic and stoichiometric cells of 180 atoms, with no surface and no hydrogen of their own. A learned potential cooled each from a melt, at 10 K/ps from 1,900 to 700 K, at no pressure. r²SCAN relaxed the cells to zero pressure, though a cube keeps a shear stress of about 1 GPa, and aged them: it put a vacancy (neutral, and +2) or a proton at each O, or a hydride beside each metal atom, relaxed, undid that and relaxed again, and kept any form that was over 0.04 eV lower with no O–O or metal–metal bond. A wider search can still find lower ones. A sputtered or ALD film isn't made so, and its structure may differ.", "known_errors": "Against PySCF's r²SCAN with all electrons in 11 small molecules, the gradients at In, Ga and Zn were on average 10 to 12% too small with the usual potentials, and 2 to 4% with semicore ones, which free the next s and p shells. With either they were about 4% too small at O, and 3% too large at H. In four cells of amorphous InGaZnO₄, semicore potentials raised In's by 10%, Ga's by 9% and Zn's by 4%. No value here is corrected for that. In five defects' cells with the usual potentials, a cutoff of 600 eV or four k-points moved an element's in r²SCAN by under 1% on average. No larger cell was tried, and no second code has repeated a film.", "lab_check": "Against seven measured couplings of Zn, Ga and O in crystalline oxides and hydroxides, r²SCAN's median miss was 20%, which misses our bar of 15%, LAK's 20% and HSE06's 18%. r²SCAN's were 20 to 26% too small at three Ga, 43% at the one Zn, and up to 17% too large at three O. With semicore potentials, which we tried afterwards, its median miss was 18%. We found none at In or H, or in a film.", "series": "Quadrupole couplings: oxygen vacancies in amorphous In–Ga oxide (In:Ga = 1:1)", "cell": {"name": "cell 5, site 135", "atoms_with_no_defect": "In36 Ga36 O108", "side_Å": 13.21, "film's_density_g/cm³": 6.02}, "charge": "+2", "metals_about_the_vacant_site_in_the_perfect_film": "In4", "atoms_within_4_Å_of_the_defect_or_described_below,_by_their_numbers_in_this_cell,_xyz_in_Å": "the vacant site: 0.00 0.00 0.00; O 148: 1.40 -0.73 -0.44; O 130: -0.23 1.90 -0.38; O 78: -1.97 -0.46 -0.64; In 9: 1.64 1.33 0.21; In 30: 0.55 -1.62 1.41; In 27: -0.22 -1.24 -1.83; In 31: -1.78 1.06 0.85; O 91: -0.67 -0.19 2.17; O 135: -0.35 -2.98 -0.01; O 168: 1.14 1.84 2.29; O 106: -1.65 0.97 -2.75; Ga 39: -1.30 2.59 -1.81; Ga 61: 3.03 -1.87 -0.14; O 164: 2.38 2.07 -1.66; O 160: 0.75 -0.41 -3.49; O 163: 2.63 -1.92 1.63; In 21: -2.61 -2.56 -0.31; Ga 49: -3.23 0.02 -2.08; O 157: -2.69 2.71 -0.43; O 96: -1.89 -2.48 -2.36; O 146: -1.67 2.92 2.13", "nuclei": [{"nucleus": "¹⁷O of atom 148", "is": "the most changed O within 4 Å", "neighbours_(and_how_many_O_each_metal_has)": "Ga at 2.01 Å (4 O), In at 2.17 Å (5 O), In at 2.19 Å (6 O), In at 2.22 Å (5 O)", "from_the_defect_Å": 1.63, "in_the_perfect_film": "Ga at 1.87 Å (4 O), In at 2.22 Å (6 O), In at 2.23 Å (5 O), In at 2.45 Å (6 O)", "moved_from_there_Å": 1.1, "in_the_perfect_film_in_r²SCAN": {"C_Q_MHz": 2.62, "η": 0.27}, "C_Q_MHz": {"r²SCAN": 2.17, "LAK": 2.07, "HSE06": 2.21}, "η": {"r²SCAN": 0.31, "LAK": 0.3, "HSE06": 0.35}}, {"nucleus": "¹¹⁵In of atom 27", "is": "the most changed metal within 4 Å", "neighbours": "O at 2.09, 2.14, 2.19, 2.26, 2.34 and 2.52 Å; nearest metal In at 3.13 Å", "from_the_defect_Å": 2.22, "in_the_perfect_film": "O at 2.10, 2.12, 2.13, 2.22, 2.26 and 2.55 Å; nearest metal Ga at 3.17 Å", "moved_from_there_Å": 0.4, "in_the_perfect_film_in_r²SCAN": {"C_Q_MHz": 267, "η": 0.23}, "C_Q_MHz": {"r²SCAN": 231, "LAK": 229, "HSE06": 242}, "η": {"r²SCAN": 0.72, "LAK": 0.71, "HSE06": 0.73}}], "other_atoms_within_4_Å": {"columns": "the atom (and its neighbours), its distance from the defect in Å, C_Q in MHz in the perfect film in r²SCAN, the same here in r²SCAN, LAK and HSE06, and η here in r²SCAN", "rows": ["O 130 (In2Ga, was InGa2) 1.95 3.89 4.93 4.56 5.19 0.58", "O 78 (In3Ga, was In2Ga) 2.12 4.50 3.40 3.32 3.44 0.52", "In 9 (5 O, was 6 O) 2.12 -201 -250 -251 -264 0.89", "In 30 (5 O) 2.22 281 169 166 177 0.63", "In 31 (6 O) 2.24 177 -156 -154 -164 0.59", "O 91 (In2Ga) 2.28 5.57 6.56 6.14 6.81 0.24", "O 135 (In5) 3.00 1.75 1.31 1.24 1.39 0.32", "O 168 (In2Ga) 3.16 5.40 5.36 5.06 5.55 0.37", "O 106 (Ga3) 3.35 4.64 5.33 5.06 5.49 0.27", "Ga 39 (6 O) 3.42 11.0 12.2 12.3 12.4 0.71", "Ga 61 (4 O) 3.56 -11.9 29.5 29.7 30.6 0.18", "O 164 (In2Ga) 3.56 -4.07 6.22 5.81 6.48 0.79", "O 160 (In2Ga) 3.59 5.30 5.53 5.09 5.85 0.27", "O 163 (InGa2) 3.64 5.02 3.72 3.49 3.91 0.69", "In 21 (6 O) 3.67 160 200 199 210 0.48", "Ga 49 (5 O, was 4 O) 3.84 -27.8 15.3 15.4 15.6 0.86", "O 157 (InGa3) 3.84 2.73 -2.42 -2.33 -2.48 0.86", "O 96 (In4, was In3) 3.91 2.57 2.36 2.17 2.52 0.50", "O 146 (In2Ga2) 3.99 -3.21 -3.48 -3.31 -3.60 0.55"]}, "run_times": ["r²SCAN ground state, with core levels and field gradients, in VASP, 2 runs (179 to 180 atoms): 792 to 865 s each on 16 vCPUs (AMD EPYC, Intel Xeon).", "LAK ground state, with core levels and field gradients, in VASP (179 atoms): 1,130 s on 16 vCPUs (AMD EPYC).", "HSE06 ground state, with core levels and field gradients, in VASP (179 atoms): 4,099 s on 16 vCPUs (AMD EPYC)."]}